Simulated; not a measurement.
{"formula": "TlTiO(PO4)", "space_group": "Pnna", "property": "refractive index and optical absorption", "method": {"name": "r²SCAN by independent particles, moved to HSE06's gap, without excitons, local fields, phonons or spin–orbit coupling", "program": "dft", "known_error": "In our tests on 54 crystals with direct gaps over 1.2 eV, it missed the refractive index measured below the gap by 3% on average, while Abbe numbers were about a quarter too high, and absorption near the edge was often only half the measured."}, "notes": ["If p, d or f levels of Tl form a band edge, spin–orbit coupling mixes them, which can brighten a weak or forbidden transition, though not one that parity forbids, and can shrink the spread between polarisations.", "The onsets share the error of HSE06's gap. In our tests on 25 oxides of early transition metals to which it gave 2 to 4 eV, HSE06 missed the measured gap, mostly an edge of absorption, by 0.4 eV on average, and was usually too wide.", "The remaining notes are on the crystal's structure and ground state.", "The gap in r²SCAN is typically 20 to 30% too narrow, by our tests."], "structure": {"cell": {"a": 12.954, "b": 10.52, "c": 6.503}, "sites": [["Tl", "8e", 0.1449, 0.1437, 0.4535], ["Ti", "4a", 0, 0, 0], ["Ti", "4d", 0.8806, 0.25, 0.25], ["P", "4c", 0.25, 0, 0.9172], ["P", "4d", 0.4311, 0.25, 0.25], ["O", "8e", 0.0034, 0.1357, 0.7914], ["O", "8e", 0.0275, 0.6231, 0.7041], ["O", "8e", 0.1352, 0.7213, 0.0599], ["O", "8e", 0.1531, 0.0183, 0.0525], ["O", "8e", 0.2371, 0.6187, 0.7185]], "relaxed_in": "r²SCAN", "starting_structure": "a calculated one from the Materials Project"}, "values": {"refractive_index_at_long_wavelengths": 2.04, "electronic_permittivity": 4.16, "refractive_index_at_589_nm": 2.11, "refractive_index_at_589_nm_by_polarisation": {"along a": 2.07, "along b": 2.15, "along c": 2.11}, "birefringence_at_long_wavelengths": 0.062, "birefringence_at_589_nm": 0.079, "abbe_number": 19, "onset_of_direct_absorption_at_1_per_μm_eV": 3.84, "onset_above_band_gap_eV": 0.27, "onset_of_direct_absorption_at_10_per_μm_eV": 4.1, "direct_absorption_at_589_nm_per_μm": 0, "efficiency_of_an_ideal_solar_cell_0.5_μm_thick_by_direct_absorption_percent": 0.3}, "ground_state": {"method": "r²SCAN", "program": "dft", "energy_above_hull_meV_per_atom": 0, "magnetic_order": "none"}, "notes_on_the_results": {"notes": ["Every transition is moved up by 0.89 eV, which makes the least direct gap 3.58 eV, as in HSE06. That is also its band gap.", "The transition across r²SCAN's least direct gap, at Γ, is weak: its Kane energy 2|p|²/m is 0.01 eV, as a mean over polarisations (0.00 along a, 0.03 along b and 0.00 along c). The first transition at that point whose mean Kane energy is 1 eV or more lies 1.12 eV higher.", "Some polarisation reaches 1 per μm at 3.78 eV, and at 3.93 eV all of them do, a spread of 0.15 eV. By axis, it is first reached at 3.93 eV along a, 3.86 eV along b and 3.78 eV along c.", "Up to 11 eV, the mean ε₂, smoothed by 0.1 eV, has peaks of 4.6 at 5.3 eV and 4.6 at 8.3 eV."]}, "run_times": {"this_property": ["HSE06 single point with band energies (64 atoms, 8 k-points, bands at 5 k-points): 66 s on 32 vCPUs (Intel Xeon).", "r²SCAN single point with independent-particle optics (64 atoms, 24 k-points, 12-point k-mesh for the optics, 469 bands, k·p interpolation between the k-points): 3.1 min on 16 vCPUs (Intel Xeon).", "r²SCAN single point with independent-particle optics (64 atoms, 24 k-points, 1 k-point for the optics, 139 empty bands): 65 s on 16 vCPUs (Intel Xeon).", "Together these used 1.7 vCPU-hours."]}}